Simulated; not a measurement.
{"material": "TaAl₃ on InP(001)", "family": "metallic compounds on III–V and II–VI semiconductors", "design": {"semiconductor": "InP", "face": "(001)", "contact": "TaAl3"}, "name": "TaAl₃ on InP(001)", "semiconductor": "InP", "semiconductor_face": "(001)", "contact": "TaAl3", "contact_structure": "relaxed from COD 4312726", "contact_space_group": "I4/mmm", "spin": "none, so any magnetic order is left out", "terminating_element": null, "segregated_element": null, "method": "Periodic cells of alternating semiconductor and contact, each with two interfaces and its own orientation of the contact, which takes the strain. The learned potential PET-MAD chose each cell's endings and arrangement. Our DFT code then relaxed all but the semiconductor's middle in r²SCAN (PAW, 480 eV). A barrier joins r²SCAN's Fermi level to the bulk's HSE06 band edges through the electrostatic potential in that middle, with spin–orbit coupling in the valence edge. It and the interface energy are means of the cell's two interfaces. The interface energy is against the bulk semiconductor and the strained contact, whose strain energy is the learned potential's, at the chemical potentials given, and against the pure element for any added atoms. A relaxation has settled once its forces are under 0.12 eV/Å and the next step promises under 0.03 eV, or once they are under 0.35 eV/Å and two steps have gained under 0.03 eV.", "check_against_measurements": {"summary": "This method failed its comparison with measurements on such contacts. Against 47 published barriers of cleanly laid contacts on III–V crystals, nearly all pure metals and two on an antimony-covered face, it was 0.30 eV off (root mean square), and 0.19 eV too low on average. The difference between two contacts on one crystal was 0.22 eV off, which is worse than the 0.17 eV of predicting none, though the difference between two semiconductors under one metal did beat that. These compounds, the ordered alloys and interface energies are unchecked. So these values are this method's, and aren't known to be a real contact's.", "properties": {}}, "notes": ["every interface is clean and at 0 K; the search lets the outer 3 to 4 Å of each crystal mix, which for a reactive metal can take up most or all of the contact, as that may be only 11 Å thick", "the search is short and can miss the lowest arrangement, and the barriers have no image lowering or band bending", "the k-mesh is shifted to leave out the zone's centre, so states at a band's very edge aren't sampled; a negative barrier means that the Fermi level lies in the band, and its size is rough", "VASP supplied the band edges' small steps from the k-mesh to the true extrema, and the spin–orbit shift"], "caution": "Some of these results are doubtful; see the notes after them.", "electron_barrier_eV": 0.28, "hole_barrier_eV": 1.05, "hse06_band_gap_eV": 1.34, "interface_energy_J_per_m2": 0.99, "values_are": "means over the cells", "cells_without_a_result": 0, "barrier_standard_error_eV": 0.1, "barrier_standard_error_is": "from the 0.14 eV by which such a contact's cells usually scatter", "chemical_potentials_against_the_elements_eV": {"In": -0.38, "P": -0.38, "Ta": -0.74, "Al": -0.25}, "cells": [{"contact_face": "(001)", "contact_strains_percent": [-2.7, -2.7], "area_angstrom2": 69.7, "formula": "Al55In32P37Ta15", "electron_barrier_eV": 0.21, "hole_barrier_eV": 1.13, "interface_energy_J_per_m2": 0.82, "k_mesh": [4, 4, 1], "largest_force_eV_per_angstrom": 0.073, "relaxation_settled": true, "thickest_mixed_layer_angstrom": 0.0, "contact_atoms": 70, "contact_atoms_over_3.6_angstrom_from_the_semiconductors": 50, "structure_from_the_learned_potential": {"lattice_angstrom": [[8.349, 0.0, 0.0], [0.0, 8.349, 0.0], [-3.769, -2.908, 40.96]], "species": ["Al", "Al", "Al", "Al", "Al", "Ta", "Ta", "Ta", "Ta", "Ta", "Al", "Al", "Al", "Al", "Al", "Al", "Al", "Al", "Al", "Al", "P", "P", "P", "P", "P", "In", "In", "In", "In", "P", "P", "P", "P", "In", "In", "In", "In", "P", "P", "P", "P", "In", "In", "In", "In", "P", "P", "P", "P", "In", "In", "In", "In", "P", "P", "P", "P", "In", "In", "In", "In", "P", "P", "P", "P", "In", "In", "In", "In", "P", "P", "P", "P", "In", "In", "In", "In", "P", "P", "P", "P", "In", "In", "In", "In", "P", "P", "P", "P", "Al", "Al", "Al", "Al", "Al", "Al", "Al", "Al", "Al", "Al", "Ta", "Ta", "Ta", "Ta", "Ta", "Al", "Al", "Al", "Al", "Al", "Al", "Al", "Al", "Al", "Al", "Al", "Al", "Al", "Al", "Al", "Ta", "Ta", "Ta", "Ta", "Ta", "Al", "Al", "Al", "Al", "Al", "Al", "Al", "Al", "Al", "Al", "Al", "Al", "Al", "Al", "Al"], "cartesian_positions_angstrom": [[8.346, 8.339, -16.278], [6.67, 3.314, -16.266], [1.674, 5.015, -16.265], [3.326, 1.667, -16.255], [5.018, 6.663, -16.255], [0.831, 2.512, -16.183], [7.512, 5.818, -16.183], [2.525, 7.513, -16.163], [5.818, 0.818, -16.165], [4.172, 4.165, -16.165], [7.505, 1.641, -14.129], [0.836, 6.687, -14.129], [1.652, 0.835, -14.109], [2.497, 3.337, -14.109], [5.845, 4.993, -14.109], [6.688, 7.491, -14.109], [8.345, 4.162, -14.1], [3.358, 5.835, -14.094], [4.982, 2.49, -14.094], [4.171, 8.34, -14.022], [6.655, 3.279, -12.607], [1.683, 5.046, -12.606], [8.344, 8.337, -12.601], [3.256, 1.695, -12.523], [5.082, 6.632, -12.521], [6.732, 6.357, -10.276], [1.612, 1.985, -10.272], [7.097, 2.276, -10.172], [1.248, 6.064, -10.166], [6.266, 0.142, -8.951], [2.083, 8.199, -8.952], [6.254, 4.276, -8.812], [2.094, 4.064, -8.809], [4.173, 4.174, -7.365], [4.173, 8.349, -7.466], [-0.001, 4.171, -7.306], [-0.0, 8.346, -7.402], [4.182, 6.285, -5.921], [4.169, 2.062, -5.921], [0.002, 6.282, -5.89], [-0.001, 2.06, -5.889], [6.262, 2.087, -4.428], [6.262, 6.262, -4.428], [2.087, 2.087, -4.428], [2.087, 6.262, -4.428], [6.262, 4.174, -2.952], [6.262, 0.0, -2.952], [2.087, 4.174, -2.952], [2.087, 0.0, -2.952], [0.0, 8.349, -1.476], [0.0, 4.174, -1.476], [4.174, 8.349, -1.476], [4.174, 4.174, -1.476], [0.0, 2.087, 0.0], [0.0, 6.262, 0.0], [4.174, 2.087, 0.0], [4.174, 6.262, 0.0], [2.087, 6.262, 1.476], [2.087, 2.087, 1.476], [6.262, 6.262, 1.476], [6.262, 2.087, 1.476], [2.087, 0.0, 2.952], [2.087, 4.174, 2.952], [6.262, 0.0, 2.952], [6.262, 4.174, 2.952], [4.174, 4.174, 4.428], [4.174, 8.349, 4.428], [0.0, 4.174, 4.428], [0.0, 0.0, 4.428], [4.192, 6.255, 5.925], [4.197, 2.085, 5.888], [-0.014, 6.267, 5.925], [-0.022, 2.088, 5.888], [6.261, 2.089, 7.395], [6.263, 6.264, 7.45], [2.086, 2.088, 7.306], [2.088, 6.264, 7.385], [2.188, 4.171, 8.827], [1.986, 8.355, 8.828], [6.141, 8.347, 8.936], [6.384, 4.179, 8.934], [4.017, 0.813, 10.152], [0.158, 3.368, 10.153], [4.268, 3.667, 10.275], [8.253, 0.518, 10.278], [7.926, 7.244, 12.494], [4.576, 5.287, 12.494], [3.018, 0.419, 12.582], [1.134, 3.767, 12.586], [6.254, 6.264, 14.013], [3.755, 7.08, 14.081], [0.401, 5.456, 14.085], [1.247, 7.948, 14.085], [2.91, 4.586, 14.086], [2.077, 2.093, 14.086], [5.43, 3.703, 14.096], [7.075, 0.479, 14.098], [4.638, 1.272, 14.121], [7.865, 2.911, 14.122], [2.079, 6.27, 16.136], [5.426, 7.917, 16.144], [7.078, 4.622, 16.145], [3.732, 2.929, 16.162], [0.423, 1.262, 16.162], [4.578, 5.414, 16.215], [7.928, 7.123, 16.217], [2.934, 0.42, 16.224], [1.222, 3.768, 16.227], [6.252, 2.094, 16.284], [7.921, 2.933, 18.337], [4.578, 1.253, 18.336], [1.244, 7.938, 18.332], [6.25, 6.267, 18.329], [2.907, 4.597, 18.332], [5.411, 3.767, 18.338], [2.076, 2.093, 18.336], [7.09, 0.42, 18.337], [3.748, 7.098, 18.331], [0.404, 5.437, 18.332], [7.92, 7.104, 20.466], [4.578, 5.433, 20.465], [1.238, 3.765, 20.467], [6.251, 2.095, 20.465], [2.91, 0.42, 20.466], [7.084, 4.6, 20.468], [3.744, 2.927, 20.468], [0.407, 1.259, 20.47], [5.416, 7.937, 20.466], [2.074, 6.266, 20.466], [0.403, 5.431, 22.6], [5.416, 3.762, 22.598], [2.074, 2.088, 22.596], [7.082, 0.425, 22.596], [3.74, 7.1, 22.597], [6.25, 6.271, 22.6], [2.907, 4.594, 22.6], [7.922, 2.93, 22.6], [4.579, 1.257, 22.594], [1.236, 7.934, 22.6]]}, "structure_relaxed_in_r2scan": {"lattice_angstrom": [[8.349, 0.0, 0.0], [0.0, 8.349, 0.0], [-3.766, -2.908, 40.977]], "species": ["Al", "Al", "Al", "Al", "Al", "Ta", "Ta", "Ta", "Ta", "Ta", "Al", "Al", "Al", "Al", "Al", "Al", "Al", "Al", "Al", "Al", "P", "P", "P", "P", "P", "In", "In", "In", "In", "P", "P", "P", "P", "In", "In", "In", "In", "P", "P", "P", "P", "In", "In", "In", "In", "P", "P", "P", "P", "In", "In", "In", "In", "P", "P", "P", "P", "In", "In", "In", "In", "P", "P", "P", "P", "In", "In", "In", "In", "P", "P", "P", "P", "In", "In", "In", "In", "P", "P", "P", "P", "In", "In", "In", "In", "P", "P", "P", "P", "Al", "Al", "Al", "Al", "Al", "Al", "Al", "Al", "Al", "Al", "Ta", "Ta", "Ta", "Ta", "Ta", "Al", "Al", "Al", "Al", "Al", "Al", "Al", "Al", "Al", "Al", "Al", "Al", "Al", "Al", "Al", "Ta", "Ta", "Ta", "Ta", "Ta", "Al", "Al", "Al", "Al", "Al", "Al", "Al", "Al", "Al", "Al", "Al", "Al", "Al", "Al", "Al"], "cartesian_positions_angstrom": [[8.345, 8.34, -16.273], [6.673, 3.323, -16.267], [1.67, 5.008, -16.262], [3.335, 1.661, -16.252], [5.008, 6.671, -16.252], [0.835, 2.502, -16.183], [7.508, 5.828, -16.182], [2.508, 7.51, -16.16], [5.834, 0.822, -16.16], [4.172, 4.165, -16.17], [7.515, 1.648, -14.132], [0.827, 6.683, -14.13], [1.659, 0.831, -14.106], [2.505, 3.326, -14.118], [5.838, 5.005, -14.117], [6.683, 7.501, -14.108], [8.347, 4.166, -14.118], [3.348, 5.833, -14.102], [4.993, 2.497, -14.102], [4.172, 8.339, -14.038], [6.663, 3.303, -12.604], [1.68, 5.028, -12.601], [8.345, 8.34, -12.592], [3.277, 1.697, -12.515], [5.065, 6.635, -12.515], [6.74, 6.337, -10.262], [1.607, 2.008, -10.262], [7.128, 2.264, -10.176], [1.218, 6.079, -10.175], [6.254, 0.138, -8.962], [2.092, 8.206, -8.962], [6.238, 4.252, -8.823], [2.109, 4.092, -8.822], [4.174, 4.174, -7.35], [4.173, 8.348, -7.461], [-0.001, 4.173, -7.327], [-0.001, 8.347, -7.421], [4.182, 6.288, -5.914], [4.166, 2.06, -5.914], [0.003, 6.284, -5.899], [-0.003, 2.062, -5.899], [6.262, 2.087, -4.428], [6.262, 6.262, -4.428], [2.087, 2.087, -4.428], [2.087, 6.262, -4.428], [6.262, 4.174, -2.952], [6.262, 0.0, -2.952], [2.087, 4.174, -2.952], [2.087, 0.0, -2.952], [0.0, 8.349, -1.476], [0.0, 4.174, -1.476], [4.174, 8.349, -1.476], [4.174, 4.174, -1.476], [0.0, 2.087, 0.0], [0.0, 6.262, 0.0], [4.174, 2.087, 0.0], [4.174, 6.262, 0.0], [2.087, 6.262, 1.476], [2.087, 2.087, 1.476], [6.262, 6.262, 1.476], [6.262, 2.087, 1.476], [2.087, 0.0, 2.952], [2.087, 4.174, 2.952], [6.262, 0.0, 2.952], [6.262, 4.174, 2.952], [4.174, 4.174, 4.428], [4.174, 8.349, 4.428], [0.0, 4.174, 4.428], [0.0, 0.0, 4.428], [4.188, 6.255, 5.916], [4.196, 2.084, 5.894], [-0.015, 6.269, 5.916], [-0.024, 2.09, 5.894], [6.26, 2.088, 7.408], [6.261, 6.262, 7.434], [2.086, 2.087, 7.317], [2.087, 6.262, 7.375], [2.178, 4.178, 8.833], [1.994, 8.345, 8.833], [6.13, 8.337, 8.934], [6.389, 4.188, 8.935], [4.016, 0.843, 10.152], [0.155, 3.334, 10.151], [4.268, 3.669, 10.266], [8.251, 0.508, 10.264], [7.93, 7.245, 12.486], [4.574, 5.29, 12.485], [3.011, 0.411, 12.576], [1.143, 3.773, 12.577], [6.251, 6.268, 14.026], [3.75, 7.08, 14.093], [0.403, 5.456, 14.092], [1.241, 7.94, 14.095], [2.913, 4.595, 14.094], [2.077, 2.093, 14.089], [5.43, 3.72, 14.09], [7.074, 0.466, 14.091], [4.617, 1.272, 14.118], [7.886, 2.915, 14.12], [2.076, 6.266, 16.138], [5.419, 7.93, 16.141], [7.084, 4.606, 16.142], [3.739, 2.927, 16.152], [0.414, 1.258, 16.154], [4.584, 5.427, 16.211], [7.919, 7.108, 16.212], [2.918, 0.419, 16.224], [1.235, 3.765, 16.226], [6.251, 2.094, 16.302], [7.928, 2.933, 18.348], [4.574, 1.253, 18.347], [1.243, 7.937, 18.331], [6.252, 6.268, 18.329], [2.909, 4.597, 18.331], [5.412, 3.771, 18.344], [2.076, 2.092, 18.336], [7.09, 0.416, 18.344], [3.747, 7.099, 18.329], [0.406, 5.435, 18.331], [7.922, 7.101, 20.475], [4.58, 5.433, 20.47], [1.24, 3.764, 20.477], [6.251, 2.093, 20.474], [2.91, 0.422, 20.474], [7.085, 4.599, 20.485], [3.744, 2.927, 20.483], [0.407, 1.258, 20.485], [5.416, 7.936, 20.482], [2.076, 6.267, 20.478], [0.405, 5.433, 22.632], [5.416, 3.762, 22.62], [2.075, 2.092, 22.624], [7.086, 0.423, 22.623], [3.744, 7.101, 22.619], [6.252, 6.268, 22.621], [2.907, 4.596, 22.622], [7.92, 2.929, 22.626], [4.581, 1.257, 22.622], [1.241, 7.936, 22.626]]}}, {"contact_face": "(110)", "contact_strains_percent": [2.6, -1.8], "area_angstrom2": 69.7, "formula": "Al52In32P36Ta15", "electron_barrier_eV": 0.36, "hole_barrier_eV": 0.97, "interface_energy_J_per_m2": 1.16, "rough_electron_barriers_at_the_semiconductors_upper_and_lower_faces_from_the_field_in_its_middle_eV": [0.47, 0.26], "k_mesh": [4, 4, 1], "largest_force_eV_per_angstrom": 0.063, "relaxation_settled": true, "thickest_mixed_layer_angstrom": 0.0, "contact_atoms": 67, "contact_atoms_over_3.6_angstrom_from_the_semiconductors": 51, "structure_from_the_learned_potential": {"lattice_angstrom": [[-8.349, 0.0, 0.0], [-4.174, -8.349, 0.0], [-0.608, -2.745, 40.912]], "species": ["Al", "Al", "Al", "Al", "Al", "Al", "Ta", "Ta", "Ta", "Al", "Al", "Al", "Al", "Al", "Al", "Al", "Al", "Al", "Al", "P", "P", "P", "P", "In", "In", "In", "In", "P", "P", "P", "P", "In", "In", "In", "In", "P", "P", "P", "P", "In", "In", "In", "In", "P", "P", "P", "P", "In", "In", "In", "In", "P", "P", "P", "P", "In", "In", "In", "In", "P", "P", "P", "P", "In", "In", "In", "In", "P", "P", "P", "P", "In", "In", "In", "In", "P", "P", "P", "P", "In", "In", "In", "In", "P", "P", "P", "P", "Al", "Al", "Al", "Al", "Al", "Al", "Al", "Ta", "Ta", "Al", "Al", "Ta", "Al", "Al", "Al", "Al", "Al", "Al", "Ta", "Ta", "Ta", "Al", "Al", "Al", "Al", "Al", "Al", "Al", "Al", "Al", "Ta", "Ta", "Ta", "Al", "Al", "Al", "Al", "Al", "Al", "Al", "Al", "Al", "Ta", "Ta", "Ta", "Al", "Al", "Al"], "cartesian_positions_angstrom": [[-8.669, -2.777, -16.607], [-8.671, -5.586, -16.603], [-4.498, -2.774, -16.559], [-4.498, -5.589, -16.561], [-4.49, -0.004, -16.531], [-0.316, -0.011, -16.532], [-2.399, -1.368, -15.257], [-10.747, -6.994, -15.256], [-6.604, -4.18, -15.178], [-2.483, -4.183, -15.086], [-6.551, -6.973, -15.062], [-6.552, -1.39, -15.065], [-8.8, -2.758, -13.99], [-8.797, -5.604, -13.99], [-4.5, -2.847, -13.875], [-4.497, -5.521, -13.873], [-0.257, -0.063, -13.67], [-8.61, -8.295, -13.666], [-7.163, -4.184, -12.523], [-4.192, -6.717, -11.886], [-4.188, -1.648, -11.893], [-8.255, -6.276, -11.762], [-8.252, -2.092, -11.764], [-2.09, -2.05, -10.42], [-10.441, -6.306, -10.418], [-6.131, -2.001, -10.27], [-6.135, -6.351, -10.268], [-2.138, -4.177, -8.97], [-6.221, -4.176, -8.889], [-10.442, -8.295, -8.798], [-2.093, -0.062, -8.799], [-0.006, -0.013, -7.336], [-4.18, 0.012, -7.335], [-8.377, -4.175, -7.466], [-4.154, -4.175, -7.382], [-4.173, -6.256, -5.905], [-8.348, -6.227, -5.922], [-8.348, -2.125, -5.922], [-4.173, -2.097, -5.905], [-6.262, -2.087, -4.428], [-2.087, -2.087, -4.428], [-6.262, -6.262, -4.428], [-10.436, -6.262, -4.428], [-10.436, -8.349, -2.952], [-6.262, -8.349, -2.952], [-6.262, -4.174, -2.952], [-2.087, -4.174, -2.952], [-4.174, -4.174, -1.476], [-8.349, -4.174, -1.476], [0.0, 0.0, -1.476], [-4.174, 0.0, -1.476], [-4.174, -2.087, 0.0], [-8.349, -2.087, 0.0], [-4.174, -6.262, 0.0], [-8.349, -6.262, 0.0], [-10.436, -6.262, 1.476], [-6.262, -6.262, 1.476], [-6.262, -2.087, 1.476], [-2.087, -2.087, 1.476], [-2.087, -4.174, 2.952], [-6.262, -4.174, 2.952], [-10.436, -8.349, 2.952], [-6.262, -8.349, 2.952], [-4.174, 0.0, 4.428], [0.0, 0.0, 4.428], [-4.174, -4.174, 4.428], [-8.349, -4.174, 4.428], [-8.342, -6.276, 5.895], [-4.189, -6.255, 5.926], [-4.19, -2.095, 5.928], [-8.343, -2.074, 5.897], [-2.077, -2.083, 7.364], [-6.286, -2.1, 7.406], [-10.424, -6.264, 7.361], [-6.286, -6.245, 7.403], [-10.339, -4.177, 8.808], [-10.378, -8.343, 8.876], [-6.205, -8.349, 8.876], [-6.487, -4.174, 8.918], [-4.222, -4.177, 10.006], [-8.286, -0.048, 10.35], [-8.286, -8.283, 10.354], [-8.452, -4.163, 10.719], [-3.969, -2.17, 11.538], [-3.969, -6.172, 11.558], [-8.285, -6.603, 12.395], [-8.294, -1.7, 12.411], [-2.047, -2.807, 12.803], [-10.395, -5.506, 12.814], [-5.084, -2.781, 13.544], [-5.082, -5.503, 13.552], [-5.164, -8.254, 13.566], [-5.169, -0.021, 13.579], [-7.207, -4.146, 14.706], [-7.18, -6.946, 14.808], [-7.18, -1.344, 14.808], [-3.036, -1.366, 14.865], [-11.388, -6.928, 14.872], [-3.04, -4.145, 14.972], [-9.265, -2.768, 16.101], [-9.267, -5.529, 16.099], [-5.098, -8.346, 16.221], [-9.27, -8.297, 16.224], [-5.102, -2.749, 16.242], [-5.102, -5.543, 16.243], [-7.18, -4.146, 17.564], [-3.018, -1.355, 17.6], [-11.367, -6.941, 17.601], [-2.98, -4.15, 17.604], [-7.192, -1.374, 17.55], [-7.189, -6.924, 17.549], [-9.267, -5.541, 18.887], [-5.103, -2.754, 18.935], [-5.102, -8.321, 18.928], [-9.267, -2.755, 18.894], [-9.276, -8.323, 18.926], [-5.103, -5.54, 18.934], [-7.19, -6.926, 20.279], [-3.011, -4.145, 20.285], [-7.19, -1.368, 20.28], [-11.355, -6.934, 20.297], [-7.184, -4.149, 20.28], [-3.001, -1.363, 20.298], [-9.273, -8.321, 21.633], [-5.102, -5.539, 21.646], [-9.271, -2.756, 21.642], [-9.273, -5.539, 21.621], [-5.102, -2.756, 21.654], [-5.101, -8.32, 21.646], [-3.012, -1.358, 23.002], [-11.367, -6.928, 23.007], [-7.187, -4.149, 22.998], [-7.183, -1.371, 22.996], [-7.18, -6.93, 23.009], [-3.005, -4.141, 22.997]]}, "structure_relaxed_in_r2scan": {"lattice_angstrom": [[-8.349, 0.0, 0.0], [-4.174, -8.349, 0.0], [-0.593, -2.759, 40.923]], "species": ["Al", "Al", "Al", "Al", "Al", "Al", "Ta", "Ta", "Ta", "Al", "Al", "Al", "Al", "Al", "Al", "Al", "Al", "Al", "Al", "P", "P", "P", "P", "In", "In", "In", "In", "P", "P", "P", "P", "In", "In", "In", "In", "P", "P", "P", "P", "In", "In", "In", "In", "P", "P", "P", "P", "In", "In", "In", "In", "P", "P", "P", "P", "In", "In", "In", "In", "P", "P", "P", "P", "In", "In", "In", "In", "P", "P", "P", "P", "In", "In", "In", "In", "P", "P", "P", "P", "In", "In", "In", "In", "P", "P", "P", "P", "Al", "Al", "Al", "Al", "Al", "Al", "Al", "Ta", "Ta", "Al", "Al", "Ta", "Al", "Al", "Al", "Al", "Al", "Al", "Ta", "Ta", "Ta", "Al", "Al", "Al", "Al", "Al", "Al", "Al", "Al", "Al", "Ta", "Ta", "Ta", "Al", "Al", "Al", "Al", "Al", "Al", "Al", "Al", "Al", "Ta", "Ta", "Ta", "Al", "Al", "Al"], "cartesian_positions_angstrom": [[-8.669, -2.775, -16.606], [-8.67, -5.572, -16.606], [-4.503, -2.774, -16.555], [-4.502, -5.57, -16.554], [-4.49, 0.008, -16.51], [-0.316, -0.006, -16.522], [-2.39, -1.361, -15.246], [-10.743, -6.983, -15.249], [-6.615, -4.173, -15.186], [-2.467, -4.173, -15.01], [-6.545, -6.965, -15.061], [-6.548, -1.38, -15.064], [-8.775, -2.735, -14.002], [-8.78, -5.605, -14.014], [-4.508, -2.843, -13.891], [-4.504, -5.513, -13.888], [-0.271, -0.033, -13.716], [-8.609, -8.301, -13.687], [-7.171, -4.191, -12.53], [-4.19, -6.725, -11.903], [-4.181, -1.64, -11.905], [-8.249, -6.257, -11.77], [-8.234, -2.149, -11.745], [-2.089, -2.076, -10.435], [-10.444, -6.289, -10.44], [-6.116, -1.982, -10.27], [-6.126, -6.371, -10.274], [-2.144, -4.182, -8.955], [-6.21, -4.178, -8.901], [-10.447, -8.279, -8.804], [-2.099, -0.077, -8.808], [-0.012, -0.016, -7.345], [-4.184, 0.011, -7.343], [-8.366, -4.177, -7.48], [-4.162, -4.18, -7.379], [-4.175, -6.262, -5.895], [-8.348, -6.226, -5.917], [-8.349, -2.126, -5.918], [-4.175, -2.094, -5.897], [-6.262, -2.087, -4.428], [-2.087, -2.087, -4.428], [-6.262, -6.262, -4.428], [-10.436, -6.262, -4.428], [-10.436, -8.349, -2.952], [-6.262, -8.349, -2.952], [-6.262, -4.174, -2.952], [-2.087, -4.174, -2.952], [-4.174, -4.174, -1.476], [-8.349, -4.174, -1.476], [0.0, 0.0, -1.476], [-4.174, 0.0, -1.476], [-4.174, -2.087, 0.0], [-8.349, -2.087, 0.0], [-4.174, -6.262, 0.0], [-8.349, -6.262, 0.0], [-10.436, -6.262, 1.476], [-6.262, -6.262, 1.476], [-6.262, -2.087, 1.476], [-2.087, -2.087, 1.476], [-2.087, -4.174, 2.952], [-6.262, -4.174, 2.952], [-10.436, -8.349, 2.952], [-6.262, -8.349, 2.952], [-4.174, 0.0, 4.428], [0.0, 0.0, 4.428], [-4.174, -4.174, 4.428], [-8.349, -4.174, 4.428], [-8.345, -6.278, 5.885], [-4.201, -6.258, 5.91], [-4.2, -2.089, 5.91], [-8.345, -2.069, 5.885], [-2.086, -2.063, 7.347], [-6.29, -2.091, 7.403], [-10.436, -6.279, 7.345], [-6.29, -6.248, 7.405], [-10.354, -4.172, 8.741], [-10.398, -8.341, 8.879], [-6.222, -8.347, 8.879], [-6.507, -4.168, 8.892], [-4.226, -4.167, 9.943], [-8.304, -0.036, 10.371], [-8.305, -8.293, 10.37], [-8.526, -4.16, 10.684], [-3.981, -2.199, 11.518], [-3.986, -6.13, 11.526], [-8.336, -6.653, 12.439], [-8.319, -1.663, 12.444], [-2.059, -2.799, 12.78], [-10.42, -5.512, 12.785], [-5.091, -2.787, 13.529], [-5.087, -5.52, 13.533], [-5.151, -8.269, 13.629], [-5.158, -0.044, 13.633], [-7.179, -4.152, 14.704], [-7.156, -6.99, 14.838], [-7.153, -1.32, 14.847], [-3.03, -1.385, 14.899], [-11.376, -6.924, 14.908], [-3.029, -4.153, 14.987], [-9.248, -2.764, 16.085], [-9.249, -5.542, 16.084], [-5.084, -8.349, 16.257], [-9.264, -8.304, 16.26], [-5.086, -2.744, 16.246], [-5.086, -5.56, 16.249], [-7.165, -4.152, 17.564], [-2.999, -1.368, 17.625], [-11.351, -6.937, 17.625], [-2.966, -4.147, 17.62], [-7.185, -1.381, 17.575], [-7.188, -6.925, 17.57], [-9.251, -5.541, 18.902], [-5.086, -2.76, 18.951], [-5.09, -8.324, 18.953], [-9.251, -2.761, 18.906], [-9.263, -8.329, 18.947], [-5.086, -5.538, 18.944], [-7.177, -6.933, 20.297], [-2.999, -4.153, 20.308], [-7.178, -1.364, 20.297], [-11.35, -6.934, 20.312], [-7.174, -4.149, 20.287], [-2.992, -1.367, 20.315], [-9.263, -8.32, 21.653], [-5.088, -5.543, 21.663], [-9.262, -2.76, 21.659], [-9.263, -5.541, 21.635], [-5.089, -2.761, 21.669], [-5.089, -8.321, 21.664], [-2.996, -1.361, 23.024], [-11.356, -6.933, 23.026], [-7.173, -4.156, 23.018], [-7.177, -1.372, 23.015], [-7.168, -6.932, 23.015], [-3.0, -4.146, 23.02]]}}], "notes_on_the_results": {"notes": ["in cells 1 and 2 the two interfaces together are rich in the semiconductor's anions, as the search could choose among a face's endings and add atoms; a real contact with fewer to draw on could have another barrier", "the chemical potentials given are in the middle of the range that the two crystals allow; the search could add or remove atoms at those, as if from a reservoir, and the interface energy includes what that gained; had the two crystals been their only source, with pure elements left over, the same cells would give about 1.4 J/m², or less if those elements reacted in turn"]}, "run_times": ["structure search with the learned potential PET-MAD, 2 runs (135 to 139 atoms): 1,178 to 1,350 s each on 16 vCPUs (AMD EPYC).", "r²SCAN relaxation in our DFT code, 2 runs (135 to 139 atoms): 82 to 138 s each on 16 vCPUs (AMD EPYC).", "r²SCAN single point in our DFT code (139 atoms): 714 s on 16 vCPUs (AMD EPYC).", "r²SCAN single point in our DFT code (135 atoms): 127 s on 16 vCPUs (AMD EPYC)."]}